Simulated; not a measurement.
{"formula": "Nb5Rh4Au", "space_group": "P4/mmm", "property": "relaxed structure and formation energy", "method": {"name": "r²SCAN", "program": "dft", "known_error": "On alloys and other crystals with few anions or none in our tests, it missed measured formation enthalpies by 0.05 eV per atom and volumes by 1.5% on average. Its competing phases and elements may have used any of our builds. Put on one zero, their energies agreed within 0.13 meV per atom in nine of ten, but about one magnetic run in fifty ended in another state."}, "notes": ["A learned potential took the relaxation's first steps, and DFT finished it. No distortion of lower symmetry was looked for, except any that an order of spins or orbitals brings, so the crystal may be unstable against one.", "The values with spin–orbit coupling rest on a further run, with no atom moved. All the others leave it out.", "The hull is built from a list of measured and predicted phases of these elements, in the same method. Most of those were relaxed by a learned potential and then loosely by DFT, which in a few left the potential's cell as it was.", "In our tests the cohesive energies of 22 transition metals missed by 0.4 eV per atom on average, and a compound carries its elements' errors in proportion.", "The states at the Fermi level are averaged over about 0.1 eV.", "A label such as Nb1 counts that element's sites, in the structure's order.", "The formation energy is relative to bcc Nb, fcc Rh and fcc Au.", "Our list of phases has no other structure of this formula, so none was compared."], "structure": {"cell": {"a": 2.844, "c": 19.733}, "sites": [["Nb", "1a", 0, 0, 0], ["Nb", "2g", 0, 0, 0.1955], ["Nb", "2g", 0, 0, 0.3899], ["Rh", "2h", 0.5, 0.5, 0.0972], ["Rh", "2h", 0.5, 0.5, 0.2935], ["Au", "1d", 0.5, 0.5, 0.5]], "relaxed_in": "r²SCAN", "before_relaxation": {"source": "a calculated one from the Alexandria database", "space_group": "P4/mmm", "cell": {"a": 2.86, "c": 20.017}, "sites": [["Nb", "1a", 0, 0, 0], ["Nb", "2g", 0, 0, 0.1953], ["Nb", "2g", 0, 0, 0.3893], ["Rh", "2h", 0.5, 0.5, 0.0972], ["Rh", "2h", 0.5, 0.5, 0.2939], ["Au", "1d", 0.5, 0.5, 0.5]]}}, "values": {"formation_energy_eV_per_atom": -0.393, "energy_above_hull_meV_per_atom": 7, "cohesive_energy_eV_per_atom": 6.13, "band_gap_eV": 0.0, "states_at_fermi_level_per_eV_per_atom": 0.82, "unenhanced_sommerfeld_coefficient_mJ_per_K2_per_mol_of_atoms": 1.93, "density_g_per_cm3": 11.16, "volume_Å3_per_atom": 15.97, "magnetic_order": "none", "formation_energy_with_spin_orbit_eV_per_atom": -0.401, "band_gap_with_spin_orbit_eV": 0.0, "states_at_fermi_level_with_spin_orbit_per_eV_per_atom": 0.82, "dimensions_of_bonding": 3, "is_polar": false, "nearest_neighbours_Å": {"Nb–Rh": 2.77, "Au–Au": 2.84}, "neighbours": {"Nb1": "8 Rh at 2.78 Å and 4 Nb at 2.84 Å [cuboctahedron]", "Nb2": "8 Rh at 2.79 Å and 4 Nb at 2.84 Å [cuboctahedron]", "Nb3": "4 Rh at 2.77 Å, 4 Nb at 2.84 Å and 4 Au at 2.96 Å [cuboctahedron]", "Rh1": "8 Nb (4 at 2.78 and 4 at 2.79 Å) and 4 Rh at 2.84 Å [cuboctahedron]", "Rh2": "8 Nb (4 at 2.77 and 4 at 2.79 Å) and 4 Rh at 2.84 Å [cuboctahedron]", "Au": "4 Au at 2.84 Å and 8 Nb at 2.96 Å [cuboctahedron]"}, "lowest_mixture_of_other_formulas": [{"formula": "NbRh", "space_group": "P4/mmm", "share_of_atoms": 0.65, "formation_energy_eV_per_atom": -0.452, "structure_is_from": "the Materials Project"}, {"formula": "Nb3Au2", "space_group": "I4/mmm", "share_of_atoms": 0.25, "formation_energy_eV_per_atom": -0.193, "structure_is_from": "the Materials Project"}, {"formula": "NbRh3", "space_group": "P6_3/mmc", "share_of_atoms": 0.1, "formation_energy_eV_per_atom": -0.582, "structure_is_from": "the Materials Project"}], "energy_above_that_mixture_meV_per_atom": 7}, "notes_on_the_results": {"notes": ["No lower state came from starting with parallel or opposed spins."]}, "run_times": {"relaxation_and_ground_state": ["The learned potential PET-MAD, first guess at the structure, which DFT may not use (10 atoms): 15 s on 4 vCPUs (AMD EPYC).", "r²SCAN single point, 21 runs: from 9 s (10 atoms, 196 k-points, light settings) to 54 s (20 atoms, 98 k-points, spin-polarised, light settings) on 4 vCPUs (AMD EPYC), summing to 7.5 min.", "r²SCAN single point (20 atoms, 121 k-points, spin-polarised, light settings): 12 s on 16 vCPUs (AMD EPYC).", "r²SCAN relaxation (10 atoms, 242 k-points, 5 steps): 33 s on 4 vCPUs (AMD EPYC).", "r²SCAN relaxation (10 atoms, 576 k-points, 4 steps): 12 s on 16 vCPUs (AMD EPYC).", "r²SCAN single point with band energies (10 atoms, 288 k-points, bands at 155 k-points): 10 s on 16 vCPUs (AMD EPYC).", "r²SCAN single point with density of states (10 atoms, 98 k-points, 784-point k-mesh for the density of states): 19 s on 4 vCPUs (AMD EPYC).", "r²SCAN+SOC single point with density of states (10 atoms, 98 k-points, 784-point k-mesh for the density of states): 19 s on 16 vCPUs (AMD EPYC).", "Together these used 49 vCPU-minutes."]}}